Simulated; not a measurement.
{"formula": "Rb2Sb2Se3S", "space_group": "P1", "property": "point defect", "of": {"defect": "F on Se's site", "site": ["Se", "1a", 0.8017, 0.6285, 0.4579]}, "method": {"name": "HSE06 supercell at one k-point, with the atoms held where r²SCAN+rVV10 left them after a search in PBEsol, and corrected for its size", "program": "VASP 6.6.1, with our DFT code for the band gap and the permittivities, and pydefect 0.10.1 for the correction"}, "notes": ["Charges from +1 to −1 were calculated, in a supercell of 48 atoms whose images lie 12.6 Å apart. There, at one mean-value k-point, away from Γ, VASP relaxed 14 defect structures with PBEsol, and then, with r²SCAN+rVV10, the best at each charge that the defect held. A relaxation stops, often at its first step in the second functional, once it is predicted to gain under 4 meV more in the first or 8 meV in the second, and that gain is counted. One that runs out of steps may have up to 50 meV left. The size correction (after Kumagai and Oba) uses a static permittivity of 5 to 32 by axis. Of three sites it is on the one that is lowest at a charge of +1, by 0.06 and 0.07 eV in PBEsol. Its other charges were started only there, and on another site its levels may differ.", "Only the nearest neighbours are listed, so longer bonds may be left out.", "The remaining notes are on the crystal's structure and ground state.", "The gap in r²SCAN+rVV10 is typically 20 to 30% too narrow, by our tests."], "caution": "Some of these results are doubtful; see the notes after them.", "values": {"host_band_gap_eV": 2.14, "stable_charges": [1, -1], "transition_levels": [{"charges": "+1/-1", "above_valence_band_eV": 1.56, "below_conduction_band_eV": 0.58}]}, "structure": {"cell": {"a": 6.63, "b": 6.794, "c": 7.117, "alpha": 113.72, "beta": 106.92, "gamma": 93.58}, "sites": [["Rb", "1a", 0, 0, 0], ["Rb", "1a", 0.3137, 0.7146, 0.4805], ["Sb", "1a", 0.5668, 0.44, 0.9929], ["Sb", "1a", 0.7319, 0.2567, 0.4662], ["Se", "1a", 0.3674, 0.2346, 0.5242], ["Se", "1a", 0.8017, 0.6285, 0.4579], ["Se", "1a", 0.9313, 0.4637, 0.9297], ["S", "1a", 0.5105, 0.0928, 0.0101]], "relaxed_in": "r²SCAN+rVV10", "starting_structure": "a calculated one from the Open Quantum Materials Database"}, "ground_state": {"method": "r²SCAN+rVV10", "program": "our DFT code", "energy_above_hull_meV_per_atom": 21, "magnetic_order": "none"}, "notes_on_the_results": {"notes": ["VASP then ran HSE06 on four of the defect's structures and on the perfect cell, with the atoms held. Those are the states that were stable in r²SCAN or might become so, and the hybrid hasn't tested any other charge. The valence-band top is the perfect cell's highest level, moved by r²SCAN's step from its k-point to the true top, and the gap of 2.1 eV is HSE06's by our DFT code. These values leave out spin–orbit coupling, which narrows the ground state's gap by 0.05 eV.", "As the Fermi level rises through the gap, the defect's charge goes from +1 to −1. (+1/−1) lies 1.56 eV above the valence-band top and 0.58 eV below the conduction-band bottom. It takes more than one electron at once (negative U), and there the charge 0 lies 0.25 eV higher.", "Counting from the valence-band top, the study from r²SCAN+rVV10's energies, in the same gap, has (+1/−1) at 1.38 eV.", "At a charge of +1, it has 1 Sb at 2.03 Å and 2 Rb at 3.04 to 3.11 Å, where Se had 2 Sb at 2.57 to 2.89 Å and 3 Rb at 3.35 to 3.43 Å (of which 1 Rb is now 3.56 Å away and 1 Sb is now 3.50 Å away), and lies 0.7 Å off the site. At a charge of −1, it has 1 Sb at 2.42 Å and 3 Rb at 2.79 to 3.07 Å, where Se had 2 Sb at 2.57 to 2.89 Å and 3 Rb at 3.35 to 3.43 Å (of which 2 Sb are now 3.77 to 4.47 Å away), and lies 1.8 Å off the site, and one Rb atom has moved 0.9 Å towards the defect's site.", "At a charge of +1 and −1 at least one starting structure didn't settle, or rearranged the whole cell, and is left out."], "on_the_method": {"known_error": "Twenty donors' levels were 0.13 eV from measured ones on average, but the eight deeper than 0.1 eV were 0.3 off and the worst 1.2."}}, "run_times": {"this_property": ["Our DFT code, r²SCAN single point (8 atoms, 36 k-points): 9 s on 4 vCPUs (Intel Xeon).", "Our DFT code, r²SCAN single point (8 atoms, 150 k-points): 10 s on 16 vCPUs (Intel Xeon).", "Our DFT code, r²SCAN single point with band energies (8 atoms, 36 k-points, bands at 155 k-points): 17 s on 16 vCPUs (Intel Xeon).", "Our DFT code, r²SCAN single point with band energies, 4 runs (8 atoms): from 15 s (36 k-points, bands at 15 k-points) to 26 s (36 k-points, bands at 80 k-points) on 4 vCPUs (Intel Xeon), summing to 81 s.", "Our DFT code, HSE06 single point with band energies (8 atoms, 48 k-points, bands at 3 k-points): 3.4 min on 16 vCPUs (Intel Xeon).", "Our DFT code, r²SCAN DFPT Γ-point phonons, permittivity and Born charges with their ground state (8 atoms, 4×4×4 k-mesh, further k-points of its own for the field's response): 54 s on 16 vCPUs (AMD EPYC).", "pydefect, finite-size charge corrections, 22 runs: 1 to 2 s each on 4 vCPUs, summing to 40 s.", "Its runs, timed or not, include those on the perfect crystal, and the semilocal search for the defect's structures."]}}